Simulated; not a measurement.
{"formula": "K2NiBr2Cl4", "space_group": "I4/mmm", "property": "relaxed structure and formation energy", "method": {"name": "r²SCAN+U+rVV10 (U = 2.4 eV on Ni)", "program": "dft", "known_error": "On oxides and halides with a U in our tests, it missed measured formation enthalpies by 0.03 eV per atom and volumes by 2% on average. Its competing phases and elements may have used any of our builds. Put on one zero, their energies agreed within 0.13 meV per atom in nine of ten, but about one magnetic run in fifty ended in another state."}, "notes": ["A learned potential took the relaxation's first steps, and DFT finished it. No distortion of lower symmetry was looked for, except any that an order of spins or orbitals brings, so the crystal may be unstable against one.", "The hull is built from a list of measured and predicted phases of these elements, in the same method. Most of those were relaxed by a learned potential and then loosely by DFT, which in a few left the potential's cell as it was.", "The energies of the metals with a U, and of O₂, F₂ and Cl₂, each have a shift that is fitted to measured formation enthalpies.", "The formation energy is relative to bcc K, Ni's fitted energy, solid Br₂ and Cl₂'s fitted energy.", "Our list of phases has no other structure of this formula, so none was compared.", "In a compound of low-spin Fe, Co or Ni without moments, the gap in r²SCAN+U+rVV10 can be too wide as well as too narrow."], "values": {"formation_energy_eV_per_atom": -1.207, "energy_above_hull_meV_per_atom": 148, "band_gap_eV": 0.14, "gap_is_direct": false, "least_direct_gap_eV": 0.27, "density_g_per_cm3": 3.23, "volume_Å3_per_atom": 25.03, "magnetic_order": "none", "dimensions_of_bonding": 3, "is_polar": false, "nearest_neighbours_Å": {"Ni–Cl": 2.23, "Ni–Br": 2.39, "K–Cl": 3.41}, "neighbours": {"K": "8 Cl at 3.41 Å and 4 Br at 3.44 Å [KCl₈Br₄ cuboctahedron]", "Ni": "4 Cl at 2.23 Å and 2 Br at 2.39 Å [NiCl₄Br₂ octahedron]", "Br": "1 Ni at 2.39 Å and 4 K at 3.44 Å", "Cl": "1 Ni at 2.23 Å and 4 K at 3.41 Å"}, "lowest_mixture_of_other_formulas": [{"formula": "KNiCl3", "space_group": "Pnma", "share_of_atoms": 0.556, "formation_energy_eV_per_atom": -1.532, "structure_is_by_analogy": true}, {"formula": "KBr2Cl", "space_group": "Pnma", "share_of_atoms": 0.444, "formation_energy_eV_per_atom": -1.134, "structure_is_from": "our own calculations"}], "energy_above_that_mixture_meV_per_atom": 148}, "structure": {"cell": {"a": 6.882, "c": 9.51}, "sites": [["K", "4d", 0, 0.5, 0.25], ["Ni", "2a", 0, 0, 0], ["Br", "4e", 0, 0, 0.2514], ["Cl", "8h", 0.2287, 0.2287, 0]], "relaxed_in": "r²SCAN+U+rVV10 (U = 2.4 eV on Ni)", "before_relaxation": {"source": "a calculated one from the Alexandria database", "space_group": "I4/mmm", "cell": {"a": 7.127, "c": 9.789}, "sites": [["K", "4d", 0, 0.5, 0.25], ["Ni", "2a", 0, 0, 0], ["Br", "4e", 0, 0, 0.2472], ["Cl", "8h", 0.2226, 0.2226, 0]]}}, "notes_on_the_results": {"notes": ["With a gap as narrow as this crystal's, r²SCAN+U+rVV10 can put the wrong valley lowest, as it does in Ge.", "The KNiCl₃ in the mixture lies 2 meV per atom below a measured form, which is in space group P6_3cm (COD 2106118).", "No lower state came from starting with parallel or opposed spins.", "Occupations of the d shells' natural orbitals, out of 1 for each spin, with U = 2.4 eV on Ni: Ni, 1.00 × 3, 0.64, 0.59 in both spins.", "The band gap is indirect, from Γ to the zone-boundary point k = (0, 0, 1). The least direct gap lies at the zone-boundary point k = (0.5, 0.5, 0). Here k is in the reciprocal axes of the conventional cell."]}, "run_times": {"relaxation_and_ground_state": ["The learned potential PET-OMat, first guess at the structure, which DFT may not use (9 atoms): 4 s on 4 vCPUs (AMD EPYC).", "r²SCAN+U+rVV10 single point, 16 runs: from 7 s (9 atoms, 75 k-points, light settings) to 43 s (18 atoms, 32 k-points, spin-polarised, light settings) on 4 vCPUs (Intel Xeon), summing to 5.3 min.", "r²SCAN+U+rVV10 relaxation (9 atoms, 75 k-points, 6 steps): 21 s on 4 vCPUs (Intel Xeon).", "r²SCAN+U+rVV10 search for the lowest filling of the orbitals (9 atoms, 2×2×2 k-mesh, spin-polarised, light settings): 30 s on 4 vCPUs (Intel Xeon).", "r²SCAN+U+rVV10 single point with band energies (9 atoms, 192 k-points, bands at 59 k-points): 9 s on 16 vCPUs (Intel Xeon).", "r²SCAN+U+rVV10 single point with band energies (9 atoms, 192 k-points, bands at 10 k-points): 11 s on 4 vCPUs (Intel Xeon).", "Together these used 28 vCPU-minutes."]}}